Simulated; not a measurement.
{"formula": "Cd(OH)Cl", "space_group": "P6_3mc", "property": "one free layer's structure and bands, and the energy to peel it off the crystal", "method": {"name": "r²SCAN+rVV10", "program": "dft", "known_error": "In our tests its exfoliation energies lay within the wide scatter of measurements for three crystals and 35% under the one measurement for a fourth, the gaps of 11 monolayers were on average a fifth narrower than tunnelling spectra give on a substrate (which itself narrows them), and the ionisation energies of three dichalcogenides were within 0.15 eV of the usual values on a substrate, so that with the narrow gaps their affinities came out 0.4 to 0.6 eV too large, while wide-gap BN's ionisation energy was 1.5 eV too small."}, "notes": ["The layers touch through hydrogen atoms and may be held by hydrogen bonds, which hold none of the crystals in our tests.", "A layer's two faces differ, and the crystal's layers all point one way, so the free layer's energy includes that of the field across it, which the crystal lacks.", "The layer is polar, so its ionisation energies and affinities are for its lower face and then its upper one, by the heights in its structure.", "The layer's values leave out spin–orbit coupling.", "The shortest contact between the crystal's layers is H–Cl.", "The layer was relaxed with about 14 Å of vacuum between its images, keeping its symmetry, and wasn't tested for distortions or unstable vibrations. Its cell is converged to about 0.3% by its stress, with any steps made between relaxations in fixed cells.", "The space group and the ground state are the bulk crystal's, as are the sizes of the errors in the later notes, though their warnings about the method hold for the layer too.", "The remaining notes are on the crystal's structure and ground state.", "The gap in r²SCAN+rVV10 is typically 20 to 30% too narrow, by our tests."], "caution": "Some of these results are doubtful; see the notes after them.", "structure": {"free_layer": {"layer_group_in_its_standard_setting": "p3m1", "cell": {"a": 3.644, "b": 3.644, "gamma": 120.0}, "columns": ["element", "x", "y", "height_Å"], "atoms": [["Cd", 0.6667, 0.3333, -0.24], ["O", 0.0, 0.0, 0.804], ["H", 0.0, 0.0, 1.766], ["Cl", 0.3333, 0.6667, -1.766]], "relaxed_in": "r²SCAN+rVV10"}, "bulk_crystal": {"cell": {"a": 3.674, "c": 10.079}, "sites": [["Cd", "2b", "1/3", "2/3", 0], ["O", "2a", 0, 0, 0.0773], ["H", "2a", 0, 0, 0.1735], ["Cl", "2b", "1/3", "2/3", 0.3311]], "relaxed_in": "r²SCAN+rVV10", "starting_structure": "a measured one from the Crystallography Open Database"}}, "values": {"exfoliation_energy_meV_per_Å2": 47.4, "exfoliation_energy_meV_per_atom": 138, "exfoliation_energy_without_relaxing_the_layer_meV_per_Å2": 69.8, "layer_band_gap_eV": 2.97, "layer_gap_is_direct": true, "layer_valence_top_at": "Γ", "layer_conduction_bottom_at": "Γ", "layer_ionisation_energy_eV": [8.28, 4.36], "layer_electron_affinity_eV": [5.3, 1.39], "layer_step_in_vacuum_level_eV": 3.92, "layer_magnetic_order": "none", "layer_thickness_between_outermost_nuclei_Å": 3.53, "layer_strain_when_freed_percent": -0.8, "layer_spacing_in_the_crystal_Å": 5.04, "shortest_contact_between_layers_Å": 2.65}, "ground_state": {"method": "r²SCAN+rVV10", "program": "dft", "energy_above_hull_meV_per_atom": 0, "magnetic_order": "none"}, "notes_on_the_results": {"notes": ["Where the edges lie is less sure than the gap, since other valleys may come close.", "The layer's gap in HSE06 isn't given, since that is set up only for a layer with a gap of its own whose two faces' vacuum levels differ by under 0.5 eV."]}, "run_times": {"this_property": ["r²SCAN+rVV10 single point, 7 runs: from 4 s to 14 s (both of those: 8 atoms, 108 k-points) on 4 vCPUs (AMD EPYC), summing to 56 s.", "r²SCAN+rVV10 relaxation in a fixed cell, 4 runs: from 5 s (4 atoms, 36 k-points, cell with vacuum, 5 steps) to 12 s (8 atoms, 108 k-points, 4 steps) on 4 vCPUs (AMD EPYC), summing to 33 s.", "r²SCAN+rVV10 single point with band energies, 2 runs (4 atoms, 49 k-points, cell with vacuum): 7 s (bands at 38 k-points) and 7 s (bands at 6 k-points) on 4 vCPUs (AMD EPYC).", "Together these used 6.9 vCPU-minutes."]}}